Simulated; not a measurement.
{"formula": "CaPt3Al5", "space_group": "Cmcm", "property": "optical response and colour of a metal", "method": {"name": "r²SCAN", "program": "dft", "known_error": "In our tests on 21 metals, its reflectance near 633 nm missed the measured one by 4 percentage points in the median, but by 19 to 28 in copper, TiN and AuAl₂, and in an earlier test by 38 in VN."}, "notes": ["The spectrum is that of independent particles, without local fields or spin–orbit coupling. The free electrons' damping isn't calculated, but taken as 0.1 eV. The transitions between bands are smeared by 0.1 eV, and their lifetimes, which would smooth peaks and dips, are left out.", "A reflectance is a flat surface's at normal incidence, and the colour is that of its mirror reflection in daylight. They and ε are means over polarisations. The film is free-standing and has that mean ε, and the sunlight is AM1.5G. The sphere is far smaller than the wavelength, and a value for a range is a mean over photon energy.", "The lowest plasmon is taken as the first energy at which ε₁ rises through zero with an ε₂ under 2, or under 5 if that zero is sharp. The strongest peak of energy loss can lie far higher. Over 8 eV ε₁ often grazes zero, so the plasmon can be many eV wide, and another zero could have counted. Its energy hasn't been tested against measurement."], "caution": "The crystal's structure or ground state is in some doubt; see the notes after the results.", "structure": {"cell": {"a": 4.047, "b": 12.851, "c": 12.666}, "sites": [["Ca", "4c", 0, 0.1544, 0.25], ["Pt", "4c", 0, 0.875, 0.25], ["Pt", "8f", 0, 0.3899, 0.5427], ["Al", "4a", 0, 0, 0], ["Al", "8f", 0, 0.2014, 0.5633], ["Al", "8f", 0, 0.4396, 0.1483]], "relaxed_in": "r²SCAN", "starting_structure": "a calculated one from the Alexandria database"}, "values": {"unscreened_plasma_energy_of_free_electrons_eV": 4.52, "least_unscreened_plasma_energy_over_polarisations_eV": 2.83, "polarisation_of_plasmon_and_onset": "along a", "lowest_plasmon_eV": 16.52, "interband_onset_eV": null, "reflectance_percent": {"450 nm": 42, "550 nm": 62, "633 nm": 70, "650 nm": 71}, "permittivity_at_633_nm": {"ε1": -12, "ε2": 13}, "interband_ε2": {"0.5 eV": 71, "0.75 eV": 48, "1 eV": 31, "1.25 eV": 29, "1.5 eV": 25, "2 eV": 12, "3 eV": 7.9, "5 eV": 6.0}, "plasmonic_quality_−ε1/ε2_at_633_nm": 0.92, "colour_CIELAB": {"L*": 83, "a*": 2, "b*": 19, "C*": 19}, "sunlight_absorbed_by_an_opaque_piece_percent": 35, "daylight_through_a_10_nm_film_percent": 39, "width_of_hyperbolic_range_eV": 0.0, "absorption_of_a_small_sphere_in_water_um2_per_um3": {"400 to 700 nm": 27, "700 to 1350 nm": 4.0}, "mean_interband_ε2_from_800_to_2500_nm": 38}, "ground_state": {"method": "r²SCAN", "program": "dft", "energy_above_hull_meV_per_atom": 85, "magnetic_order": "none"}, "notes_on_the_results": {"notes": ["The free electrons' plasma energy is 4.52 eV (5.6 along a, 2.8 along b and 4.6 along c). The plasmon is given for light polarised along a, where the crystal conducts best. That polarisation's ε₁ first rises through zero at 2.86 eV, but with an ε₂ of 5.7 that is too damped to count as a plasmon. The lowest zero that is sharp, or has little loss, is the plasmon at 16.52 eV.", "Up to 8 eV, the mean ε₂ of the transitions between bands has a local peak of 10 at 3.8 eV. For light polarised along a, the ε₂ of the transitions between bands is already over 1 at 0.3 eV, the lowest energy that is looked at, so no onset is given. A clear window, in which it stays under 1 just above the plasmon, is looked for only where the plasmon lies under 5 eV.", "At 633 nm, depending on the polarisation, it reflects 75% along a, 69% along b and 67% along c, a contrast of 8 points.", "Between 0.5 and 5 eV, a small sphere of it in water absorbs with its most prominent peak at 2.62 eV, where its cross-section for each volume is 37 μm² per μm³ and ε is −2.5 + 5.3i for the polarisation that absorbs most. By 5 eV that cross-section has risen further, to 82. The sphere's plasmon needs ε₁ near −3.5 and a small ε₂.", "From 7.17 eV to 7.80 eV, ε₁ is negative for one polarisation and positive for another, and that is the widest of several such stretches. But to count as hyperbolic it has to be larger in size than ε₂ in both, and no such range is 0.05 eV wide. Within that stretch it comes nearest at 7.64 eV, where ε is 0.35 + 4.1i along a, −0.27 + 4.0i along b and −0.62 + 4.2i along c.", "The remaining notes are on the crystal's structure and ground state.", "The crystal lies 85 meV per atom above another structure of this formula, one built by analogy with a form of CePt₃Al₅, in space group Pnma."]}, "run_times": {"this_property": ["r²SCAN single point with independent-particle optics (18 atoms, 192 k-points, 218 bands, k·p interpolation between the k-points): 2.2 min on 16 vCPUs (Intel Xeon)."]}}